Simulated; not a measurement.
{"formula": "Ag2CuPdCl6", "space_group": "P1", "property": "Bader charges", "method": {"name": "r²SCAN+U+rVV10 (U = 3 eV on Cu), with Bader's analysis of the density", "program": "our DFT code", "known_error": "In our tests on over 100 crystals, our DFT code's and VASP's mean charges of an element differed by 0.01 e in the median, and by about 0.3 e at most, in perchlorates, where our DFT code's match a calculation with all the electrons."}, "notes": ["Sites are numbered by element in the order of the structure's list, and are given only where an element's atoms differ by 0.05 e or more.", "A Bader charge is not an oxidation state: in a salt it's usually smaller, and in an alloy it also counts how the atoms share the space.", "Our own script averages the atoms' charges, and gives any maximum of the density on a bond between two like atoms of a non-metal or metalloid to those atoms.", "The remaining notes are on the crystal's structure and ground state.", "In our tests on five chlorides and bromides, the gap in r²SCAN with a U was up to 1.5 eV too narrow.", "r²SCAN+U+rVV10 can choose the wrong magnetic order, or give one to a crystal that really has none.", "Where Cu is beyond divalent, the gap and the moments can be false: r²SCAN with a U gave both to LaCuO₃, whose films are paramagnetic metals (Wang et al., arXiv:2504.07369, 2025)."], "caution": "The crystal's structure or ground state is in some doubt; see the notes after the results.", "values": {"mean_charges_e": {"Ag": 0.63, "Cu": 0.95, "Pd": 0.69, "Cl": -0.48}, "charges_of_unlike_sites_e": {"Cl1": -0.48, "Cl2": -0.54, "Cl3": -0.53, "Cl4": -0.47, "Cl5": -0.45, "Cl6": -0.43}, "mean_basin_volumes_Å3": {"Ag": 19.5, "Cu": 11.8, "Pd": 18.1, "Cl": 25.7}}, "structure": {"cell": {"a": 6.271, "b": 6.413, "c": 6.87, "alpha": 84.75, "beta": 68.36, "gamma": 61.1}, "sites": [["Ag", "1a", 0, 0, 0], ["Ag", "1a", 0.4232, 0.4123, 0.5058], ["Cu", "1a", 0.7971, 0.7305, 0.5386], ["Pd", "1a", 0.2977, 0.2211, 0.0508], ["Cl", "1a", 0.043, 0.389, 0.8472], ["Cl", "1a", 0.1489, 0.755, 0.3207], ["Cl", "1a", 0.4478, 0.6934, 0.7444], ["Cl", "1a", 0.5479, 0.0517, 0.2586], ["Cl", "1a", 0.6877, 0.0545, 0.7559], ["Cl", "1a", 0.9175, 0.3832, 0.3462]], "relaxed_in": "r²SCAN+U+rVV10 (U = 3 eV on Cu)", "starting_structure": "a calculated one from the Alexandria database"}, "ground_state": {"method": "r²SCAN+U+rVV10", "program": "our DFT code", "energy_above_hull_meV_per_atom": 47, "magnetic_order": "antiferromagnetic", "kind_of_order_is_decided_in_this_method": false}, "notes_on_the_results": {"notes": ["The remaining notes are on the crystal's structure and ground state.", "The crystal's relaxation moved far from the starting structure.", "The magnetic order is undecided, since the lowest states are too close to rank with confidence.", "The gap depends on the order: in r²SCAN+U+rVV10 and on the same k-points, another state, with a net moment of 1.0 μB per formula unit, has a gap that is 0.07 eV narrower."]}, "run_times": {"this_property": ["Our DFT code, r²SCAN+U+rVV10 single point with Bader charges (20 atoms, 90 k-points, spin-polarised): 1.8 min on 16 vCPUs (Intel Xeon)."]}}